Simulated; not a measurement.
{"formula": "V2MoB2", "space_group": "P4/mbm", "property": "relaxed structure and formation energy", "method": {"name": "r²SCAN", "program": "dft", "known_error": "On alloys and other crystals with few anions or none in our tests, it missed measured formation enthalpies by 0.05 eV per atom and volumes by 1.5% on average. Its competing phases and elements may have used any of our builds. Put on one zero, their energies agreed within 0.13 meV per atom in nine of ten, but about one magnetic run in fifty ended in another state."}, "notes": ["A learned potential took the relaxation's first steps, and DFT finished it. No distortion of lower symmetry was looked for, except any that an order of spins or orbitals brings, so the crystal may be unstable against one.", "The hull is built from a list of measured and predicted phases of these elements, in the same method. Most of those were relaxed by a learned potential and then loosely by DFT, which in a few left the potential's cell as it was.", "In our tests the cohesive energies of 22 transition metals missed by 0.4 eV per atom on average, and a compound carries its elements' errors in proportion.", "The states at the Fermi level are averaged over about 0.1 eV.", "The formation energy is relative to bcc V, bcc Mo and α-rhombohedral B.", "Our list of phases has no other structure of this formula, so none was compared."], "structure": {"cell": {"a": 5.834, "c": 3.042}, "sites": [["V", "4g", 0.1764, 0.6764, 0], ["Mo", "2b", 0, 0, 0.5], ["B", "4h", 0.3904, 0.8904, 0.5]], "relaxed_in": "r²SCAN", "before_relaxation": {"source": "a calculated one from the Alexandria database", "space_group": "P4/mbm", "cell": {"a": 5.855, "c": 3.059}, "sites": [["V", "4g", 0.1762, 0.6762, 0], ["Mo", "2b", 0, 0, 0.5], ["B", "4h", 0.3906, 0.8906, 0.5]]}}, "values": {"formation_energy_eV_per_atom": -0.676, "energy_above_hull_meV_per_atom": 58, "cohesive_energy_eV_per_atom": 6.15, "band_gap_eV": 0.0, "states_at_fermi_level_per_eV_per_atom": 0.36, "unenhanced_sommerfeld_coefficient_mJ_per_K2_per_mol_of_atoms": 0.85, "density_g_per_cm3": 7.04, "volume_Å3_per_atom": 10.35, "magnetic_order": "none", "dimensions_of_bonding": 3, "is_polar": false, "nearest_neighbours_Å": {"B–B": 1.81, "V–B": 2.29, "Mo–B": 2.37}, "neighbours": {"V": "6 B (4 at 2.29 and 2 at 2.33 Å), 4 Mo at 2.63 Å and 7 V (1 at 2.91 and 6 at 3.04 Å)", "Mo": "4 B at 2.37 Å, 8 V at 2.63 Å and 2 Mo at 3.04 Å", "B": "1 B at 1.81 Å, 6 V (4 at 2.29 and 2 at 2.33 Å) and 2 Mo at 2.37 Å"}, "lowest_mixture_of_other_formulas": [{"formula": "VB", "space_group": "Cmcm", "share_of_atoms": 0.8, "formation_energy_eV_per_atom": -0.917, "structure_is_from": "the Materials Project"}, {"formula": "Mo", "share_of_atoms": 0.2}], "energy_above_that_mixture_meV_per_atom": 58}, "notes_on_the_results": {"notes": ["The relaxed crystal is itself among the listed phases, one built by analogy with a form of Nb₂MoB₂.", "No lower state came from starting with parallel spins."]}, "run_times": {"relaxation_and_ground_state": ["The learned potential PET-OMat, first guess at the structure, which DFT may not use (10 atoms): 10 s on 4 vCPUs (AMD EPYC).", "r²SCAN single point, 5 runs (10 atoms): from 6 s (300 k-points, light settings) to 11 s (300 k-points, spin-polarised, light settings) on 4 vCPUs (AMD EPYC), summing to 45 s.", "r²SCAN relaxation (10 atoms, 350 k-points, 6 steps): 13 s on 4 vCPUs (AMD EPYC).", "r²SCAN relaxation (10 atoms, 792 k-points, 4 steps): 8 s on 16 vCPUs (AMD EPYC).", "r²SCAN single point with band energies (10 atoms, 448 k-points, bands at 213 k-points): 7 s on 16 vCPUs (AMD EPYC).", "Together these used 8.5 vCPU-minutes."]}}